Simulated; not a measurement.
{"formula": "Pr5C2Br8", "space_group": "P-1", "property": "band gap", "method": {"name": "HSE06, without phonons or spin–orbit coupling", "program": "our DFT code", "known_error": "In our tests on six semiconductors with 4f electrons in the core, HSE06's gap was narrower than the measured one, mostly an edge of absorption, by 0.35 eV on average and by up to 0.6."}, "notes": ["Real 4f levels can lie within the gap, and absorb light below it.", "Coordinates of k are in the reciprocal axes of the conventional cell.", "The remaining notes are on the crystal's structure and ground state.", "Pr is calculated as trivalent, with its 4f electrons held in the core, so their moment and levels are left out. Its PAW file is pslibrary's, regenerated with an added f projector that was set by agreement with VASP."], "structure": {"cell": {"a": 9.139, "b": 12.229, "c": 16.758, "alpha": 100.19, "beta": 89.89, "gamma": 95.75}, "sites": [["Pr", "2i", 0.0528, 0.242, 0.2546], ["Pr", "2i", 0.0851, 0.9333, 0.115], ["Pr", "2i", 0.1199, 0.1489, 0.4671], ["Pr", "2i", 0.1626, 0.014, 0.6987], ["Pr", "2i", 0.182, 0.8693, 0.3232], ["Pr", "2i", 0.2431, 0.498, 0.1967], ["Pr", "2i", 0.3255, 0.2309, 0.0544], ["Pr", "2i", 0.3368, 0.435, 0.4095], ["Pr", "2i", 0.3737, 0.1299, 0.2736], ["Pr", "2i", 0.41, 0.6124, 0.7767], ["C", "2i", 0.1011, 0.0233, 0.2486], ["C", "2i", 0.1082, 0.0723, 0.3307], ["C", "2i", 0.3201, 0.2968, 0.1933], ["C", "2i", 0.3245, 0.3466, 0.2756], ["Br", "2i", 0.007, 0.8522, 0.9291], ["Br", "2i", 0.0176, 0.3582, 0.4322], ["Br", "2i", 0.0729, 0.5486, 0.7822], ["Br", "2i", 0.1238, 0.2329, 0.6561], ["Br", "2i", 0.1613, 0.7259, 0.1589], ["Br", "2i", 0.2048, 0.9311, 0.5129], ["Br", "2i", 0.2087, 0.429, 0.0192], ["Br", "2i", 0.2363, 0.1237, 0.8695], ["Br", "2i", 0.2487, 0.6433, 0.3678], ["Br", "2i", 0.2854, 0.8113, 0.7306], ["Br", "2i", 0.3435, 0.5005, 0.6007], ["Br", "2i", 0.3614, 0.7073, 0.9491], ["Br", "2i", 0.4004, 0.0084, 0.0955], ["Br", "2i", 0.4366, 0.2237, 0.4572], ["Br", "2i", 0.457, 0.3975, 0.815], ["Br", "2i", 0.4997, 0.9238, 0.3196]], "relaxed_in": "r²SCAN+rVV10", "starting_structure": "a calculated one from the Materials Project"}, "values": {"band_gap_eV": 0.71, "gap_type": "indirect", "valence_top_at": "zone-boundary point k = (0.5, 0, −0.5)", "conduction_bottom_at": "zone-boundary point k = (0, 0.5, −0.5)", "least_direct_gap_eV": 0.89, "least_direct_gap_at": "zone-boundary point k = (0.5, 0, 0)"}, "ground_state": {"method": "r²SCAN+rVV10", "program": "our DFT code", "energy_above_hull_meV_per_atom": 0, "band_gap_eV": 0.48, "magnetic_order_without_4f_moments": "none"}, "run_times": {"this_property": ["Our DFT code, HSE06 single point with band energies (60 atoms, 4 k-points, bands at 6 k-points): 83 min on 32 vCPUs (AMD EPYC)."]}}